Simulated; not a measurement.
{"formula": "CsCdAuS2", "space_group": "Cmme", "property": "spin–orbit splittings at the band edges", "method": {"name": "r²SCAN with spin–orbit coupling", "program": "dft", "known_error": "In our tests on 11 semiconductors with no atom heavier than tellurium, r²SCAN's split-off energies were typically 5% under the measured ones (in Carrier and Wei, arXiv:cond-mat/0403409), while its gaps are usually too narrow, and its spin splittings have had only one test against measurement (Sakano et al., arXiv:1205.3005)."}, "notes": ["The bands, and so the gap, were made self-consistent with spin–orbit coupling, with no atom moved.", "The crystal has an inversion, which with time reversal keeps every level twofold, so no band's spins are split.", "Coordinates of k are in the reciprocal axes of the conventional cell.", "The remaining notes are on the crystal's structure and ground state.", "The gap in r²SCAN+rVV10 is typically 20 to 30% too narrow, by our tests.", "With spin–orbit coupling a gap in r²SCAN+rVV10 is usually too narrow, so it needn't be nearer the real one than the gap without."], "structure": {"cell": {"a": 6.532, "b": 13.949, "c": 6.056}, "sites": [["Cs", "4g", 0, 0.25, 0.2713], ["Cd", "4a", 0.25, 0, 0], ["Au", "4d", 0, 0, 0.5], ["S", "8m", 0, 0.1103, 0.7869]], "relaxed_in": "r²SCAN+rVV10", "starting_structure": "a measured one from the Crystallography Open Database"}, "values": {"r²SCAN_gap_without_the_coupling_eV": 2.58, "r²SCAN_gap_with_the_coupling_eV": 2.44, "valence_top_at": "zone-boundary point k = (0, 0, 0.5)", "conduction_bottom_at": "zone-boundary point k = (0, 1, 0)", "valence_spin_splitting_meV": 0, "valence_spin_splitting_coefficient_α_eV_Å": 0, "conduction_spin_splitting_meV": 0, "conduction_spin_splitting_coefficient_α_eV_Å": 0}, "measured": ["Measured on Cs2Au2Cd2S4 (orthorhombic): band gap 3.06 eV."], "ground_state": {"method": "r²SCAN+rVV10", "program": "dft", "energy_above_hull_meV_per_atom": 0, "magnetic_order": "none"}, "notes_on_the_results": {"notes": ["Without the coupling, neither edge is a threefold level that lies clear of the other bands, so no split-off energy is given."]}, "run_times": {"this_property": ["r²SCAN single point, 2 runs (10 atoms): 12 s (36 k-points) and 30 s (144 k-points) on 4 vCPUs (Intel Xeon).", "r²SCAN single point with band energies, 3 runs (10 atoms, 36 k-points): from 14 s (bands at 20 k-points) to 35 s (bands at 64 k-points) on 4 vCPUs (Intel Xeon), summing to 66 s.", "r²SCAN+SOC single point with band energies (10 atoms, 36 k-points, with a search for the band edges over many further k-points): 19 s on 16 vCPUs (AMD EPYC).", "Together these used 12 vCPU-minutes."]}}